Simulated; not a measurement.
{"formula": "La3Cu4Ge4", "space_group": "Immm", "property": "Bader charges", "method": {"name": "r²SCAN, with Bader's analysis of the density", "program": "our DFT code", "known_error": "In our tests on over 100 crystals, our DFT code's and VASP's mean charges of an element differed by 0.01 e in the median, and by about 0.3 e at most, in perchlorates, where our DFT code's match a calculation with all the electrons."}, "notes": ["Sites are numbered by element in the order of the structure's list, and are given only where an element's atoms differ by 0.05 e or more.", "A Bader charge is not an oxidation state: in a salt it's usually smaller, and in an alloy it also counts how the atoms share the space.", "Our own script averages the atoms' charges, and gives any maximum of the density on a bond between two like atoms of a non-metal or metalloid to those atoms.", "Electrons between the atoms, as in an electride, count as an atom's unless the density has a maximum there."], "caution": "The crystal's structure or ground state is in some doubt; see the notes after the results.", "values": {"mean_charges_e": {"La": 1.48, "Cu": -0.2, "Ge": -0.91}, "charges_of_unlike_sites_e": {"Ge1": -1.0, "Ge2": -0.82}, "mean_basin_volumes_Å3": {"La": 21.4, "Cu": 15.6, "Ge": 22.8}}, "structure": {"cell": {"a": 4.414, "b": 6.796, "c": 14.53}, "sites": [["La", "2a", 0, 0, 0], ["La", "4j", 0.5, 0, 0.3636], ["Cu", "8l", 0, 0.3191, 0.338], ["Ge", "4h", 0, 0.1843, 0.5], ["Ge", "4i", 0, 0, 0.2157]], "relaxed_in": "r²SCAN", "starting_structure": "a calculated one from the Alexandria database"}, "ground_state": {"method": "r²SCAN", "program": "our DFT code", "energy_above_hull_meV_per_atom": 49, "magnetic_order": "none"}, "notes_on_the_results": {"notes": ["The remaining notes are on the crystal's structure and ground state.", "The crystal lies 49 meV per atom above another structure of this formula, one from OQMD in space group Immm too but with its atoms arranged differently."]}, "run_times": {"this_property": ["Our DFT code, r²SCAN single point with Bader charges (11 atoms, 432 k-points): 94 s on 4 vCPUs (Intel Xeon)."]}}